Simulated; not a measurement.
{"formula": "Hf5Co6Al", "space_group": "Immm", "property": "magnetic ground state among collinear orders", "method": {"name": "r²SCAN", "program": "dft", "known_error": "On metals of V to Ni other than oxides and halides in our tests, it told rightly whether a magnet has a net moment or is an antiferromagnet in 82 of 96, made strong magnets' net moments 14% too large on average, and gave moments to 13 of 22 that have no magnetic order. Its competing phases and elements may have used any of our builds. Put on one zero, their energies agreed within 0.13 meV per atom in nine of ten, but about one magnetic run in fifty ended in another state."}, "notes": ["The moments are spins alone, and a site's is that within a sphere whose radius is about 0.4 of its atom's shortest bond.", "A label such as Hf1 counts that element's sites, in the structure's order.", "The values with spin–orbit coupling rest on a further run, with no atom moved and the spins started along c. All the others leave it out.", "The polarisation is averaged over about 0.1 eV.", "Moments that are too large can reverse the polarisation's sign, as they do in iron.", "r²SCAN puts the magnetic metals Cr, Fe and Co too low in energy beside many of their compounds, so one that has been made can seem unstable, most of all where that element is among its competing phases.", "In our tests r²SCAN made most magnetic metals' net moments too large, a few by over half. A weak moment can be several times too large, and even a large one may not be real."], "caution": "Some of these results are doubtful; see the notes after them.", "values": {"magnetic_order": "ferromagnetic", "kind_of_order_is_decided_in_this_method": true, "net_moment_μB_per_formula_unit": 5.02, "magnetisation_T": 0.32, "site_moments_μB": {"Hf1": -0.18, "Hf2": -0.17, "Hf3": -0.21, "Co1": 1.22, "Co2": 1.31}, "spin_polarisation_at_fermi_level_percent": 90, "with_spin_orbit": {"sizes_of_spin_moments_μB": {"Hf": 0.18, "Co": 1.28}, "net_spin_moment_μB_per_formula_unit": 5.12}, "without_it_on_the_same_k_points": {"sizes_of_spin_moments_μB": {"Hf": 0.19, "Co": 1.28}, "net_spin_moment_μB_per_formula_unit": 5.04}, "list_of_orders": [{"order": "parallel spins", "energy_meV_per_magnetic_atom": 0}, {"order": "spins opposed in none of the Co1–Co1 pairs at 3.07 Å, 2/3 of the Co2–Co2 pairs at 3.12 Å and all of the Co1–Co2 pairs at 4.41 Å", "energy_meV_per_magnetic_atom": 49}, {"order": "spins opposed in none of the Co1–Co1 pairs at 3.07 Å, 1/3 of the Co2–Co2 pairs at 3.12 Å and none of the Co1–Co2 pairs at 4.41 Å", "energy_meV_per_magnetic_atom": 88}, {"order": "spins opposed in all of the Co1–Co1 pairs at 3.07 Å, 1/3 of the Co2–Co2 pairs at 3.12 Å and none of the Co1–Co2 pairs at 4.41 Å", "energy_meV_per_magnetic_atom": 98}]}, "structure": {"cell": {"a": 4.409, "b": 6.251, "c": 13.248}, "sites": [["Hf", "2a", 0, 0, 0], ["Hf", "4i", 0, 0, 0.3408], ["Hf", "4j", 0.5, 0, 0.169], ["Co", "4h", 0, 0.2545, 0.5], ["Co", "8l", 0, 0.2492, 0.1666], ["Al", "2d", 0.5, 0, 0.5]], "relaxed_in": "r²SCAN", "starting_structure": "a calculated one from the Alexandria database"}, "ground_state": {"method": "r²SCAN", "program": "dft", "energy_above_hull_meV_per_atom": 26}, "notes_on_the_results": {"notes": ["By their coarse meshes of k-points, the list's energies can be several meV off.", "This is the lowest state found from 18 collinear starts. The list's distances and energies, per Co, are from rougher runs with fewer k-points, on the structure relaxed from parallel spins. With the two compared states relaxed and with the full k-points, the best other state of short period (spins opposed in none of the Co1–Co1 pairs at 3.07 Å, 1/3 of Co2–Co2 at 3.12 Å and all of Co1–Co2 at 4.41 Å) lies 88 meV per Co higher. An order that turns over less often, as with two layers up and two down, or unevenly, as with one spin in four, lies closer to parallel spins, at +43 meV per Co with the full k-points, but isn't counted as the best other state. The list leaves out further states, from +91 up."]}}